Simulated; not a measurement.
{"formula": "Zr3CoC", "space_group": "Cmcm", "property": "magnetic ground state among collinear orders", "method": {"name": "r²SCAN", "program": "dft", "known_error": "On metals of V to Ni other than oxides and halides in our tests, it told rightly whether a magnet has a net moment or is an antiferromagnet in 82 of 96, made strong magnets' net moments 14% too large on average, and gave moments to 13 of 22 that have no magnetic order. Its competing phases and elements may have used any of our builds. Put on one zero, their energies agreed within 0.13 meV per atom in nine of ten, but about one magnetic run in fifty ended in another state."}, "notes": ["The moments are spins alone, and a site's is that within a sphere whose radius is about 0.4 of its atom's shortest bond.", "A label such as Zr1 counts that element's sites, in the structure's order.", "r²SCAN puts the magnetic metals Cr, Fe and Co too low in energy beside many of their compounds, so one that has been made can seem unstable, most of all where that element is among its competing phases.", "Plain r²SCAN's moments in the antiferromagnetic metals that we tested were about right where the measured ones are large, but 1 to 2 μB too high where those are about 2 μB or less. Plain r²SCAN also gives moments, small or large, to many metals that have no magnetic order."], "caution": "Some of these results are doubtful; see the notes after them.", "values": {"magnetic_order": "antiferromagnetic", "kind_of_order_is_decided_in_this_method": false, "net_moment_μB_per_formula_unit": 0.0, "site_moments_μB": {"Zr1": [0.06, -0.06], "Zr2": [0.08, -0.08], "Co": [1.1, -1.1]}, "list_of_orders": [{"order": "the ground state's order (spins opposed in none of the Co–Co pairs at 3.31 Å, none at 4.74 Å and all at 5.92 Å)", "energy_meV_per_magnetic_atom": -1.2}, {"order": "parallel spins", "energy_meV_per_magnetic_atom": 0}, {"order": "spins opposed in none of the Co–Co pairs at 3.31 Å, all at 4.74 Å and none at 5.92 Å", "energy_meV_per_magnetic_atom": 5.1}, {"order": "spins opposed in none of the Co–Co pairs at 3.31 Å, half at 4.74 Å and all at 5.92 Å", "energy_meV_per_magnetic_atom": 5.5}, {"order": "spins opposed in all of the Co–Co pairs at 3.31 Å, half at 4.74 Å and half at 5.92 Å", "energy_meV_per_magnetic_atom": 44}]}, "structure": {"cell": {"a": 3.319, "b": 11.338, "c": 8.896}, "sites": [["Zr", "4c", 0, 0.0677, 0.25], ["Zr", "8f", 0, 0.3681, 0.0647], ["Co", "4c", 0, 0.7491, 0.25], ["C", "4a", 0, 0, 0]], "relaxed_in": "r²SCAN", "starting_structure": "a calculated one from the Open Quantum Materials Database"}, "ground_state": {"method": "r²SCAN", "program": "dft", "energy_above_hull_meV_per_atom": 70}, "notes_on_the_results": {"notes": ["By their coarse meshes of k-points, the list's energies can be several meV off.", "The magnetic order is undecided, since the lowest states are too close to rank with confidence. One of them has a net moment of 0.8 μB per formula unit, and the values are for another. Spins are parallel out to 4.75 Å, and opposed in all of the Co–Co pairs at 5.91 Å and in none at 6.64 Å. The spins form alternating (010) layers, 5.7 Å apart.", "This is the lowest state found from 12 collinear starts. The list's distances and energies, per Co, are from rougher runs with fewer k-points, on the structure relaxed from parallel spins. With the two compared states relaxed and with the full k-points, this state lies 2.0 meV per Co below parallel spins. The list leaves out further states, from +6.2 up."]}}